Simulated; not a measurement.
{"formula": "TaNb2Te2Se4", "space_group": "P3m1", "property": "altermagnetism and spin splitting", "method": {"name": "r²SCAN+rVV10", "program": "dft", "known_error": "Its classing of a given order agreed with a second analysis for all 137 antiferromagnets in our tests, so it is as sure as the calculated order and structure."}, "notes": ["The values leave out spin–orbit coupling.", "The remaining notes are on the crystal's structure and ground state.", "r²SCAN+rVV10 can give a metal moments that are too large, or that the real one lacks, and can choose the wrong order."], "caution": "The crystal's structure or ground state is in some doubt; see the notes after the results.", "values": {"is_altermagnet": false, "largest_spin_moment_within_a_sphere_μB": 0.55}, "structure": {"cell": {"a": 3.537, "c": 20.641}, "sites": [["Ta", "1a", 0, 0, 0], ["Nb", "1a", 0, 0, 0.3591], ["Nb", "1b", "1/3", "2/3", 0.6707], ["Te", "1b", "1/3", "2/3", 0.091], ["Te", "1b", "1/3", "2/3", 0.9092], ["Se", "1a", 0, 0, 0.591], ["Se", "1a", 0, 0, 0.7507], ["Se", "1b", "1/3", "2/3", 0.2791], ["Se", "1b", "1/3", "2/3", 0.4388]], "relaxed_in": "r²SCAN+rVV10", "starting_structure": "a calculated one from the Alexandria database"}, "ground_state": {"method": "r²SCAN+rVV10", "program": "dft", "energy_above_hull_meV_per_atom": 61, "magnetic_order": "antiferromagnetic", "kind_of_order_is_decided_in_this_method": false}, "notes_on_the_results": {"notes": ["In the calculated order, spins are parallel out to 7.10 Å, and opposed in all of the Nb1–Ta pairs at 7.41 Å and in none of the Nb1–Nb2 pairs at 7.62 Å. An element's sites are numbered as they come in the structure. The real crystal's pattern can be another.", "It isn't an altermagnet, since a translation takes one spin's atoms to the other's, which makes the two spins' bands the same at every k-point. None of the orders that were searched is one.", "The remaining notes are on the crystal's structure and ground state.", "The magnetic order is undecided, since the lowest states are too close to rank with confidence.", "Spin–orbit coupling takes the ground state's density of states at the Fermi level from 0.43 to 0.55 per eV per atom."]}}